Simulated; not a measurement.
{"formula": "Ca2NiZn2", "space_group": "C2/m", "property": "Bader charges", "method": {"name": "r²SCAN, with Bader's analysis of the density", "program": "our DFT code", "known_error": "In our tests on over 100 crystals, our DFT code's and VASP's mean charges of an element differed by 0.01 e in the median, and by about 0.3 e at most, in perchlorates, where our DFT code's match a calculation with all the electrons."}, "notes": ["Sites are numbered by element in the order of the structure's list, and are given only where an element's atoms differ by 0.05 e or more.", "A Bader charge is not an oxidation state: in a salt it's usually smaller, and in an alloy it also counts how the atoms share the space.", "Our own script averages the atoms' charges, and gives any maximum of the density on a bond between two like atoms of a non-metal or metalloid to those atoms.", "Electrons between the atoms, as in an electride, count as an atom's unless the density has a maximum there."], "values": {"mean_charges_e": {"Ca": 1.32, "Ni": -1.03, "Zn": -0.8}, "charges_of_unlike_sites_e": {"Zn1": -0.48, "Zn2": -1.12}, "mean_basin_volumes_Å3": {"Ca": 15.6, "Ni": 22.7, "Zn": 27.1}}, "structure": {"cell": {"a": 10.733, "b": 4.097, "c": 10.767, "beta": 113.84}, "sites": [["Ca", "4i", 0.005, 0, 0.1628], ["Ca", "4i", 0.1984, 0, 0.6225], ["Ni", "4i", 0.3002, 0, 0.1706], ["Zn", "4i", 0.3082, 0, 0.9443], ["Zn", "4i", 0.4949, 0, 0.6177]], "relaxed_in": "r²SCAN", "starting_structure": "a calculated one from the Alexandria database"}, "ground_state": {"method": "r²SCAN", "program": "our DFT code", "energy_above_hull_meV_per_atom": 11, "magnetic_order": "none"}, "run_times": {"this_property": ["Our DFT code, r²SCAN single point with Bader charges (10 atoms, 480 k-points): 18 s on 16 vCPUs (AMD EPYC)."]}}